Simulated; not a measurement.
{"formula": "CaAl2Si2O8", "space_group": "P2_1", "property": "orbital make-up of the electronic states", "method": {"name": "r²SCAN, with Löwdin's projections of the states", "program": "our DFT code", "known_error": "In our tests on 61 crystals, our DFT code and VASP agreed within 0.05 eV on a centre and 1 point on a share nine times in ten, but another choice of orbitals often changes a share by 10 to 60% of itself, and typically moves a centre by 0.1 eV, or by 0.3 for an early metal's d and 0.7 for a metal's p."}, "notes": ["Our DFT code projects the states on free atoms' orbitals, made orthogonal by Löwdin's method, and our own script averages over energy, so counts and shares are approximate.", "A shell's centre is the mean energy of the middle 80% of its filled states, over all its element's atoms, and its marks are the means around their 10% and 90% points. Its count includes its share of the bonds, so a formally empty shell has one too.", "What a shell has below the lowest energy that is counted, as in the 2s bands of N, O and F, is left out, so its count can be short.", "Energies are from the valence-band top, and states are counted down to −12 eV. A shell may have gaps between its marks, so its centre is a mean and needn't be a level. Weight in a distant band can pull a mark far out, and the centre too.", "The shares of the highest filled and the lowest empty state are means over any states that are degenerate with them. Those within 0.3 eV can differ, since a flatter band nearby can outweigh that state.", "The empty d shell of Ca is projected on for the shares, and not for the counts.", "The d shell of Ca is wide enough to take in part of the neighbours' states, so its weight in the filled states can be too high.", "The remaining notes are on the crystal's structure and ground state.", "The gap in r²SCAN is typically 20 to 30% too narrow, by our tests."], "caution": "Some of these results are doubtful; see the notes after them.", "values": {"filled_shells": {"Al 3p": {"electrons_per_atom": 0.7, "centre_eV": -3.39, "lower_mark_eV": -5.5, "upper_mark_eV": -1.3}, "Si 3p": {"electrons_per_atom": 0.9, "centre_eV": -3.89, "lower_mark_eV": -5.2, "upper_mark_eV": -1.9}, "O 2p": {"electrons_per_atom": 5.2, "centre_eV": -2.31, "lower_mark_eV": -5.3, "upper_mark_eV": -0.5}}, "shares_within_0.3_eV_of_the_valence_band_top_percent": {"O 2p": 97, "Al 3p": 1, "Ca 3d": 1, "the rest": 2}, "shares_within_0.3_eV_of_the_conduction_band_bottom_percent": {"Ca 3d": 8, "Al 3p": 3, "O 2p": 2, "Si 3p": 1, "the rest": 87}, "shares_of_the_highest_filled_state_percent": {"O 2p": 97, "the rest": 2}, "shares_of_the_lowest_empty_state_percent": {"Ca 3d": 6, "O 2p": 1, "Al 3p": 1, "the rest": 92}}, "structure": {"cell": {"a": 4.85, "b": 8.586, "c": 8.233, "beta": 90.25}, "sites": [["Ca", "2a", 0.1368, 0, 0.2501], ["Al", "2a", 0.1006, 0.6681, 0.4356], ["Al", "2a", 0.3988, 0.3711, 0.0708], ["Si", "2a", 0.0949, 0.6824, 0.0486], ["Si", "2a", 0.3894, 0.3587, 0.4494], ["O", "2a", 0.0023, 0.1725, 0.7655], ["O", "2a", 0.1728, 0.2106, 0.0681], ["O", "2a", 0.1895, 0.2054, 0.442], ["O", "2a", 0.2186, 0.5003, 0.5379], ["O", "2a", 0.2318, 0.5263, 0.9701], ["O", "2a", 0.3046, 0.8309, 0.0418], ["O", "2a", 0.339, 0.8228, 0.4405], ["O", "2a", 0.4758, 0.411, 0.2704]], "relaxed_in": "r²SCAN", "starting_structure": "a calculated one from the Open Quantum Materials Database"}, "ground_state": {"method": "r²SCAN", "program": "our DFT code", "energy_above_hull_meV_per_atom": 4, "magnetic_order": "none"}, "notes_on_the_results": {"notes": ["The rest of the states lies in shells that aren't named, such as most elements' outer s, or in no orbital, as between the atoms. At the conduction-band bottom it is so large that the named shells are a poor description. Most metals' empty p shells aren't projected on, so their neighbours' counts and shares take in part of that weight."]}, "run_times": {"this_property": ["Our DFT code, r²SCAN single point with density of states, 2 runs (26 atoms, 45 k-points, 588-point k-mesh for the density of states): 74 to 87 s each on 16 vCPUs (AMD EPYC).", "Of these, the runs added for the analysis of the shells (methods run: r²SCAN) used 23 vCPU-minutes.", "Of these, the runs added for the analysis of the band edges (methods run: r²SCAN) used 20 vCPU-minutes.", "A calculation may also rest on runs that weren't added for it."]}}